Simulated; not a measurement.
{"material": "amorphous B₆₆N₂₆C₈ at 3.087 g/cm³", "family": "covalent amorphous films", "design": {"base": "B", "second": "N", "second_percent": 26, "third": "C", "third_percent": 8, "fourth": null, "fourth_percent": 0, "packing": 100}, "nominal_atomic_percent": {"B": 66.0, "C": 8.0, "N": 26.0}, "method": "One cell of this glass, which learned potentials quenched from the melt and DFT then relaxed. One cell's values scatter about the glass's. Springs hindered gas molecules from forming while it was hot, and where there is Si they also hinder any O from bonding to C or H. The density is an input. So fast a quench leaves far more dangling bonds than a real film has, and the composition may really crystallise or unmix. VASP then calculated the cells in r²SCAN+rVV10 at one k-point, without spin. A cell counts as relaxed if no force is over 0.15 eV/Å. A learned potential proposes how the ions follow a strain or a field, and directions in which it slides are pinned. That can leave one cell's modulus a fifth too high. The moduli are Voigt's averages, an upper bound. Neighbours are counted within 0.4 Å of the sum of their covalent radii but not across four-membered rings, and their means are over the atoms other than hydrogen. The mean bond length averages each kind of bond's median, and leaves out bonds to hydrogen. The formation energy is from the elements' crystals and molecules, whose runs had their own cutoff and k-meshes, with no correction. The electrons' responses are plain r²SCAN's. The spectrum is of independent electrons on a finer mesh, with the empty bands raised by HSE06's shift. The index is at 633 nm, from ε∞ in a finite field, with that spectrum's dispersion. A defect's absorption can pull a cell's index below √ε∞.", "check_against_measurements": {"summary": "Against measurements on deposited films, at their measured densities, this method's mean error, and its root-mean-square error in a change, were: Young's modulus 15% high and 31% (9 cases, and 4 with no value); index 31% high and 76% (10 cases, and 7 with no value); dielectric constant κ 4% low and 23% (13 cases, and 1 with no value). Over amorphous materials of all sorts, they were 1% high and 2% for 50 bond lengths, and 1% high and 13% for 53 coordination numbers. The index did no better than predicting no change. No formation energy or thermal conductivity was compared.", "properties": {"Young's modulus": {"bar": "missed, with an error in a change of 31%, against a bar of 22% and 143% for predicting no change", "least_change_taken_as_resolved": "37%"}, "dielectric constant κ": {"bar": "missed, with an error in a change of 23%, against a bar of 15% and 40% for predicting no change", "least_change_taken_as_resolved": "27%"}, "mean bond length": {"bar": "missed, with an error in a change of 2.7% among films, against a bar of 2% and 22% for predicting no change", "least_change_taken_as_resolved": "4%"}, "mean coordination number": {"bar": "missed, with an error in a change of 13% (15% among films), against a bar of 10% and 69% for predicting no change", "least_change_taken_as_resolved": "17%"}}, "failed": {"refractive index": "an error in a change of 76%, against a bar of 3.5% and 18% for predicting no change"}}, "atoms_in_the_cell": {"B": 66, "C": 8, "N": 26}, "density_g_per_cm3": 3.087, "youngs_modulus_gpa": 578.218, "mean_coordination": 4.62, "mean_bond_length_angstrom": 1.647, "formation_energy_ev_per_atom": -0.25, "pressure_gpa": 16.822, "bulk_modulus_gpa": 317.059, "shear_modulus_gpa": 241.719, "hse06_gap_between_levels_at_gamma_ev": 1.02, "failures": ["It gave no response to a field. The electrons didn't reach self-consistency."], "structure_from_the_learned_potential": {"cubic_cell_side_angstrom": 8.579, "positions_angstrom": {"B": [[5.882, 3.946, 6.242], [4.831, 2.951, 5.0], [8.333, 6.302, 0.515], [5.74, 3.088, 7.795], [3.683, 5.912, 3.122], [2.316, 6.372, 4.474], [2.368, 5.956, 0.173], [6.142, 2.106, 2.83], [1.42, 7.189, 1.121], [2.045, 7.69, 6.668], [4.725, 6.437, 7.151], [0.268, 8.18, 7.65], [7.342, 6.444, 3.992], [3.847, 3.344, 2.744], [7.711, 0.648, 1.188], [7.314, 6.13, 6.631], [1.087, 5.27, 4.721], [0.998, 3.945, 0.19], [4.262, 0.87, 3.791], [2.379, 0.522, 4.136], [8.194, 8.35, 5.31], [7.253, 1.568, 5.55], [2.479, 7.528, 2.497], [4.266, 7.453, 2.436], [2.595, 4.294, 0.71], [0.499, 2.116, 1.717], [8.534, 1.004, 3.993], [5.238, 5.292, 1.304], [3.646, 8.058, 5.974], [3.627, 5.128, 7.93], [3.312, 3.61, 5.173], [7.156, 3.955, 1.047], [3.304, 0.431, 2.397], [6.497, 0.197, 7.841], [4.37, 3.831, 0.252], [7.64, 3.243, 3.523], [6.325, 8.369, 2.824], [5.925, 4.75, 2.688], [4.864, 5.784, 4.665], [0.509, 4.814, 2.527], [2.202, 5.776, 1.873], [5.475, 4.779, 8.163], [5.806, 7.88, 5.263], [5.619, 2.226, 6.248], [7.339, 4.571, 4.486], [1.977, 3.605, 6.464], [6.08, 7.274, 0.116], [6.112, 0.576, 6.277], [8.089, 2.12, 7.99], [3.209, 4.898, 6.342], [1.206, 5.801, 7.312], [1.739, 8.33, 8.415], [1.38, 2.989, 4.023], [3.538, 1.974, 5.957], [5.201, 1.383, 7.618], [2.22, 5.035, 3.397], [1.945, 0.413, 1.44], [3.288, 1.508, 0.976], [3.339, 8.095, 7.793], [1.909, 1.567, 8.365], [5.467, 0.407, 0.531], [0.425, 0.554, 2.192], [0.253, 8.071, 3.535], [8.505, 3.755, 6.281], [1.06, 1.465, 6.06], [8.162, 7.589, 1.607]], "C": [[1.777, 7.657, 3.849], [3.798, 6.72, 8.462], [4.568, 4.501, 5.439], [3.477, 3.032, 1.258], [6.132, 6.113, 7.634], [2.098, 6.116, 5.989], [4.847, 6.81, 1.055], [4.098, 0.745, 8.463]], "N": [[4.663, 6.965, 5.707], [7.052, 3.067, 8.48], [0.767, 8.54, 6.263], [7.303, 1.852, 4.015], [8.503, 6.59, 7.594], [4.468, 4.724, 2.563], [7.268, 4.596, 5.991], [1.293, 1.564, 4.506], [6.642, 3.457, 2.373], [6.19, 5.515, 3.926], [4.814, 2.318, 3.57], [2.252, 2.09, 6.876], [7.241, 7.149, 5.358], [0.473, 3.234, 2.818], [5.285, 8.275, 3.75], [0.916, 4.311, 7.344], [8.337, 2.247, 6.448], [7.841, 0.633, 8.273], [3.545, 0.704, 5.14], [8.429, 4.856, 1.093], [8.46, 5.464, 3.864], [6.284, 0.863, 1.786], [7.476, 7.47, 2.945], [1.004, 3.853, 5.223], [2.73, 3.632, 3.752], [0.763, 2.46, 0.292]]}}, "structure_relaxed_by_dft": {"cubic_cell_side_angstrom": 8.579, "positions_angstrom": {"B": [[5.895, 3.972, 6.258], [4.796, 2.918, 4.991], [8.199, 6.29, 0.479], [5.755, 3.087, 7.781], [3.694, 5.885, 3.053], [2.227, 6.395, 4.557], [2.405, 5.909, 0.193], [6.15, 2.08, 2.839], [1.359, 7.332, 1.175], [2.018, 7.721, 6.674], [4.77, 6.396, 7.153], [0.267, 8.229, 7.693], [7.349, 6.433, 3.977], [3.847, 3.324, 2.728], [7.67, 0.619, 1.166], [7.338, 6.133, 6.616], [1.061, 5.246, 4.729], [0.972, 3.973, 0.212], [4.285, 0.837, 3.783], [2.353, 0.503, 4.159], [8.146, 8.376, 5.357], [7.243, 1.623, 5.553], [2.464, 7.566, 2.537], [4.266, 7.41, 2.446], [2.575, 4.284, 0.727], [0.557, 2.114, 1.717], [8.546, 1.014, 3.946], [5.276, 5.232, 1.249], [3.691, 8.051, 5.97], [3.653, 5.094, 7.905], [3.323, 3.661, 5.16], [7.114, 3.97, 1.058], [3.32, 0.413, 2.41], [6.481, 0.231, 7.819], [4.405, 3.748, 0.225], [7.654, 3.227, 3.52], [6.334, 8.354, 2.83], [5.959, 4.718, 2.655], [4.852, 5.775, 4.597], [0.505, 4.813, 2.497], [2.174, 5.841, 1.91], [5.423, 4.763, 8.077], [5.809, 7.865, 5.243], [5.629, 2.206, 6.24], [7.346, 4.552, 4.473], [1.98, 3.632, 6.475], [6.066, 7.251, 0.111], [6.193, 0.543, 6.231], [8.074, 2.148, 7.993], [3.201, 4.913, 6.324], [1.223, 5.81, 7.414], [1.724, 8.437, 8.461], [1.389, 2.992, 4.02], [3.599, 1.933, 5.982], [5.163, 1.427, 7.656], [2.285, 5.071, 3.452], [1.933, 0.427, 1.528], [3.293, 1.479, 1.019], [3.303, 8.085, 7.806], [1.875, 1.603, 8.329], [5.462, 0.403, 0.497], [0.385, 0.55, 2.18], [0.223, 8.064, 3.584], [8.504, 3.762, 6.297], [1.059, 1.481, 6.054], [8.152, 7.566, 1.581]], "C": [[1.73, 7.653, 3.896], [3.814, 6.701, 8.445], [4.592, 4.515, 5.421], [3.431, 3.022, 1.218], [6.185, 6.096, 7.643], [2.084, 6.159, 6.051], [4.885, 6.777, 1.058], [4.08, 0.714, 8.48]], "N": [[4.665, 6.958, 5.726], [7.055, 3.08, 8.479], [0.763, 8.559, 6.277], [7.324, 1.84, 4.014], [8.512, 6.609, 7.604], [4.506, 4.681, 2.504], [7.28, 4.605, 5.983], [1.291, 1.566, 4.493], [6.663, 3.413, 2.375], [6.199, 5.518, 3.893], [4.813, 2.29, 3.563], [2.276, 2.122, 6.848], [7.25, 7.141, 5.348], [0.503, 3.239, 2.806], [5.312, 8.262, 3.77], [0.902, 4.322, 7.355], [8.342, 2.262, 6.449], [7.826, 0.652, 8.273], [3.546, 0.677, 5.14], [8.41, 4.865, 1.081], [8.474, 5.442, 3.852], [6.276, 0.845, 1.791], [7.503, 7.467, 2.955], [1.007, 3.858, 5.226], [2.739, 3.653, 3.756], [0.755, 2.474, 0.288]]}}, "run_times": ["melt and quenches on learned NEPs in LAMMPS, and an anneal on PET-MAD-S 1.6, 6 runs (100 atoms): 6,121 to 6,726 s each on 4 vCPUs (AMD EPYC).", "r²SCAN+rVV10 relaxation in VASP, 6 runs (100 atoms): 322 to 1,112 s each on 16 vCPUs (AMD EPYC, Intel Xeon).", "r²SCAN response to a field in VASP, 3 runs (100 atoms): 793 to 1,273 s each on 16 vCPUs (AMD EPYC).", "r²SCAN+rVV10 force constants in VASP (100 atoms): 490 s on 16 vCPUs (AMD EPYC).", "r²SCAN+rVV10 elastic constants in VASP, 5 runs (100 atoms): 513 to 1,075 s each on 16 vCPUs (AMD EPYC).", "HSE06 levels in VASP, 4 runs (100 atoms): 41 to 59 s each on 16 vCPUs (AMD EPYC).", "r²SCAN optical spectrum in VASP, 4 runs (100 atoms): 138 to 174 s each on 16 vCPUs (AMD EPYC, Intel Xeon).", "a step, with no result: 1,187 s on 16 vCPUs (Intel Xeon).", "r²SCAN+rVV10 force constants in VASP, with no result, 2 runs: 193 to 269 s each on 16 vCPUs (AMD EPYC, Intel Xeon).", "r²SCAN+rVV10 elastic constants in VASP, with no result: 173 s on 16 vCPUs (Intel Xeon).", "r²SCAN response to a field in VASP, with no result: 3,927 s on 16 vCPUs (AMD EPYC)."]}